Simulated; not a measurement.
{"formula": "ZrN", "space_group": "Fm-3m", "property": "plasma frequency and Fermi velocity", "method": {"name": "r²SCAN", "program": "The DFT code and BoltzTraP2 26.3.1", "known_error": "In our tests on 28 metals, its plasma frequencies missed the measured ones by 13% in the median and were mostly too high, most of all in the magnets Fe and FeSn, at 1.7 and 2.6 times the measured."}, "notes": ["BoltzTraP2 interpolated the bands from 256 irreducible k-points. The sums over the Fermi surface are at 300 K, without spin–orbit coupling. The plasma frequency is Drude's, unscreened. All electrons are taken to have one mean free path λ, which isn't calculated. Correlations that make electrons heavier are left out."], "caution": "The crystal's structure or ground state is in some doubt; see the notes after the results.", "values": {"plasma_frequency_eV": 8.93, "rms_fermi_velocity_1e5_m_per_s": 10.6, "resistivity_times_mean_free_path_1e-16_ohm_m2": 6.67}, "measured": ["The measured plasma energy is 8.07 eV, at room temperature, by spectroscopic ellipsometry, on an epitaxial film (assessed by Patsalas et al., Materials Science and Engineering R, 2018).", "Measured on ZrN (Fm-3m): plasma energy 7.66 eV (film, 295 K, Drude-Lorentz fit to published optical spectra)."], "structure": {"cell": {"a": 4.586}, "sites": [["Zr", "4a", 0, 0, 0], ["N", "4b", 0.5, 0.5, 0.5]], "relaxed_in": "r²SCAN", "starting_structure": "a measured one from the Crystallography Open Database"}, "ground_state": {"method": "r²SCAN", "program": "dft", "energy_above_hull_meV_per_atom": 0, "magnetic_order": "none"}, "notes_on_the_results": {"notes": ["The remaining notes are on the crystal's structure and ground state.", "Learned potentials relaxed some other structures of this formula and put them higher, and DFT didn't calculate them, so one may still be lower."]}, "run_times": {"this_property": ["r²SCAN single point with band energies, 3 runs (2 atoms, 12×12×12 k-mesh): from 1 s (bands at 104 k-points) to 2 s (bands at 256 k-points) on 4 vCPUs (AMD EPYC), summing to 4 s.", "BoltzTraP2, band interpolation and Boltzmann transport, 2 runs (2 atoms, 3 bands): 7 s (104 irreducible k-points) and 12 s (256 irreducible k-points) on 4 vCPUs (Intel Xeon).", "Together these used 92 vCPU-seconds."]}}